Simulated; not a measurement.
{"formula": "SrMnAl3", "space_group": "Pm-3m", "property": "relaxed structure and formation energy", "method": {"name": "r²SCAN", "program": "dft", "known_error": "On magnetic metals in our tests, it missed measured formation enthalpies by 0.08 eV per atom and volumes by 2% on average. Its competing phases and elements may have used any of our builds. Put on one zero, their energies agreed within 0.13 meV per atom in nine of ten, but about one magnetic run in fifty ended in another state."}, "notes": ["A learned potential took the relaxation's first steps, and DFT finished it. No distortion of lower symmetry was looked for, except any that an order of spins or orbitals brings, so the crystal may be unstable against one.", "The hull is built from a list of measured and predicted phases of these elements, in the same method. Most of those were relaxed by a learned potential and then loosely by DFT, which in a few left the potential's cell as it was.", "In our tests the cohesive energies of 22 transition metals missed by 0.4 eV per atom on average, and a compound carries its elements' errors in proportion.", "The states at the Fermi level are averaged over about 0.1 eV.", "Our list of phases has no other structure of this formula, so none was compared.", "r²SCAN can give a metal moments that are too large, or that the real one lacks, and can choose the wrong order."], "structure": {"cell": {"a": 4.726}, "sites": [["Sr", "1a", 0, 0, 0], ["Mn", "1b", 0.5, 0.5, 0.5], ["Al", "3c", 0, 0.5, 0.5]], "relaxed_in": "r²SCAN", "before_relaxation": {"source": "a calculated one from the Alexandria database", "space_group": "Pm-3m", "cell": {"a": 4.687}, "sites": [["Sr", "1a", 0, 0, 0], ["Mn", "1b", 0.5, 0.5, 0.5], ["Al", "3c", 0, 0.5, 0.5]]}}, "values": {"formation_energy_eV_per_atom": -0.171, "energy_above_hull_meV_per_atom": 139, "cohesive_energy_eV_per_atom": 3.33, "band_gap_eV": 0.0, "states_at_fermi_level_per_eV_per_atom": 0.09, "unenhanced_sommerfeld_coefficient_mJ_per_K2_per_mol_of_atoms": 0.2, "density_g_per_cm3": 3.52, "volume_Å3_per_atom": 21.11, "magnetic_order": "antiferromagnetic", "kind_of_order_is_decided_in_this_method": true, "net_moment_μB_per_formula_unit": 0.0, "dimensions_of_bonding": 3, "is_polar": false, "nearest_neighbours_Å": {"Mn–Al": 2.36, "Sr–Al": 3.34}, "neighbours": {"Sr": "12 Al at 3.34 Å [cuboctahedron]", "Mn": "6 Al at 2.36 Å [octahedron]", "Al": "2 Mn at 2.36 Å (180° apart), 4 Sr at 3.34 Å and 8 Al at 3.34 Å"}, "lowest_mixture_of_other_formulas": [{"formula": "SrAl2", "space_group": "Imma", "share_of_atoms": 0.6, "formation_energy_eV_per_atom": -0.3, "structure_is_from": "the Materials Project"}, {"formula": "MnAl", "space_group": "P4/mmm", "share_of_atoms": 0.4, "formation_energy_eV_per_atom": -0.324, "structure_is_from": "the Materials Project"}], "energy_above_that_mixture_meV_per_atom": 139}, "notes_on_the_results": {"notes": ["The formation energy is relative to fcc Sr (ferromagnetic in r²SCAN, unlike the real metal; the moments lower that metal by about 8 meV per Sr atom), antiferromagnetic δ-Mn (lower in r²SCAN than its usual form) and fcc Al.", "It has no gap, as the valence and conduction bands overlap, by at least 0.25 eV."]}, "run_times": {"relaxation_and_ground_state": ["The learned potential PET-OMat, first guess at the structure, which DFT may not use (5 atoms): 11 s on 4 vCPUs (AMD EPYC).", "r²SCAN single point, 11 runs: from 3 s (5 atoms, 500 k-points, light settings) to 16 s (10 atoms, 432 k-points, spin-polarised) on 4 vCPUs (AMD EPYC), summing to 76 s.", "r²SCAN relaxation, 2 runs (5 atoms, 500 k-points, 4 steps): 7 to 8 s each on 4 vCPUs (AMD EPYC).", "r²SCAN relaxation, 2 runs (10 atoms, spin-polarised): 6 s (5×5×5 k-mesh, 4 steps) and 8 s (6×6×6 k-mesh, 2 steps) on 16 vCPUs (AMD EPYC).", "r²SCAN single point with band energies, 2 runs (10 atoms, 432 k-points, spin-polarised): 8 s (bands at 47 k-points) and 18 s (bands at 136 k-points) on 16 vCPUs (AMD EPYC).", "r²SCAN single point with band energies, 2 runs (10 atoms, 432 k-points, spin-polarised): 12 s (bands at 6 k-points) and 14 s (bands at 13 k-points) on 4 vCPUs (AMD EPYC).", "Together these used 19 vCPU-minutes."]}}